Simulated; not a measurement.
{"formula": "Pd5Se8", "space_group": "F-43m", "property": "plasma frequency and Fermi velocity", "method": {"name": "r²SCAN", "program": "The DFT code and BoltzTraP2 26.3.1", "known_error": "In our tests on 28 metals, its plasma frequencies missed the measured ones by 13% in the median and were mostly too high, most of all in the magnets Fe and FeSn, at 1.7 and 2.6 times the measured."}, "notes": ["BoltzTraP2 interpolated the bands from 35 irreducible k-points. The sums over the Fermi surface are at 300 K, without spin–orbit coupling. The plasma frequency is Drude's, unscreened. All electrons are taken to have one mean free path λ, which isn't calculated. Correlations that make electrons heavier are left out."], "values": {"plasma_frequency_eV": 1.51, "rms_fermi_velocity_1e5_m_per_s": 2.45, "resistivity_times_mean_free_path_1e-16_ohm_m2": 63.6}, "structure": {"cell": {"a": 10.49}, "sites": [["Pd", "4a", 0, 0, 0], ["Pd", "16e", 0.3768, 0.3768, 0.3768], ["Se", "16e", 0.1359, 0.1359, 0.1359], ["Se", "16e", 0.6158, 0.6158, 0.6158]], "relaxed_in": "r²SCAN", "starting_structure": "a calculated one from the Alexandria database"}, "ground_state": {"method": "r²SCAN", "program": "dft", "energy_above_hull_meV_per_atom": 45, "magnetic_order": "none"}, "notes_on_the_results": {"notes": ["On their own k-mesh, these sums have 0.32 states per eV and atom at the Fermi level."]}, "run_times": {"this_property": ["r²SCAN single point with band energies, 2 runs (13 atoms, 6×6×6 k-mesh): 38 s (bands at 20 k-points) and 47 s (bands at 35 k-points) on 4 vCPUs (AMD EPYC).", "r²SCAN single point with band energies (13 atoms, 6×6×6 k-mesh, bands at 320 k-points): 48 s on 16 vCPUs (AMD EPYC).", "BoltzTraP2, band interpolation and Boltzmann transport, 2 runs (13 atoms, 7 bands): 3 s (20 irreducible k-points) and 3 s (35 irreducible k-points) on 4 vCPUs (AMD EPYC).", "Together these used 19 vCPU-minutes."]}}